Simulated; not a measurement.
{"formula": "InGa3P4", "space_group": "P-43m", "property": "point defect", "of": {"defect": "Mg on Ga's site"}, "method": {"name": "HSE06 supercell at one k-point, with the atoms held where r²SCAN left them after a search in PBEsol, and corrected for its size", "program": "VASP 6.6.1, with our DFT code for the band gap and the permittivities, and pydefect 0.10.1 for the correction", "known_error": "Only two deep acceptors' levels were checked, which were 0.06 and 0.13 eV deeper than measured."}, "notes": ["Charges from +1 to −1 were calculated, in a supercell of 48 atoms whose images lie 9.6 Å apart. There, at one mean-value k-point, away from Γ, VASP relaxed seven defect structures with PBEsol, and then, with r²SCAN, the best at each charge that the defect held. A relaxation stops, often at its first step in the second functional, once it is predicted to gain under 4 meV more in the first or 8 meV in the second, and that gain is counted. One that runs out of steps may have up to 50 meV left. The size correction (after Kumagai and Oba) uses a static permittivity of 11.9.", "Only the nearest neighbours are listed, so longer bonds may be left out.", "A shallow level's depth isn't the hybrid's own, since the model takes its mass and permittivity from the study in r²SCAN.", "The remaining notes are on the crystal's structure and ground state.", "The gap in r²SCAN is typically 20 to 30% too narrow, by our tests."], "structure": {"cell": {"a": 5.566}, "sites": [["In", "1a", 0, 0, 0], ["Ga", "3c", 0, 0.5, 0.5], ["P", "4e", 0.2602, 0.2602, 0.2602]], "relaxed_in": "r²SCAN", "starting_structure": "an ordered model of a disordered alloy, made by putting other elements into a structure from the Materials Project or the Crystallography Open Database and relaxing it with the learned potential PET-OMat"}, "values": {"host_band_gap_eV": 2.04, "stable_charges": [0, -1], "transition_levels": [{"charges": "0/-1", "above_valence_band_eV": 0.06, "below_conduction_band_eV": 1.99, "kind": "shallow acceptor"}]}, "ground_state": {"method": "r²SCAN", "program": "our DFT code", "energy_above_hull_meV_per_atom": 25, "magnetic_order": "none"}, "repeats": [{"of": "the study of a defect in HSE06", "report": ["Our DFT code repeated one HSE06 run for each charge that counts, on the structure that was picked from VASP's runs, with its own PAW files. Counting from the valence-band top, it has (0/−1) shallow, about 0.058 eV from the valence-band top by a hydrogen-like model (shallow, about 0.058 eV from the valence-band top by a hydrogen-like model). VASP's values are in brackets. Any hydrogen-like estimate comes from our DFT code's own mass. The gap, the step from the supercell's k-point to the true valence-band top and the permittivity weren't repeated. Our DFT code's orbitals weren't examined, so VASP's runs decide which states count. A shallow level is a hydrogen-like estimate, and the search for a deeper state wasn't repeated.", "VASP finds no donor level, and the states that our DFT code repeated give none."], "run_times": {"this_calculation": ["Our DFT code, HSE06 single point, 3 runs (48 atoms, 1 k-point): from 35 s to 84 s (spin-polarised) on 16 vCPUs (AMD EPYC), summing to 2.6 min.", "pydefect, finite-size charge corrections: 2 s on 4 vCPUs (Intel Xeon).", "Our DFT code, r²SCAN single point with band energies (8 atoms, 108 k-points, bands at 26 k-points): 8 s on 4 vCPUs (AMD EPYC).", "Together these used 43 vCPU-minutes."]}}], "notes_on_the_results": {"notes": ["VASP then ran HSE06 on two of the defect's structures and on the perfect cell, with the atoms held. Those are the states that were stable in r²SCAN or might become so, and the hybrid hasn't tested any other charge. The valence-band top is the perfect cell's highest level, moved by r²SCAN's step from its k-point to the true top, and the gap of 2.0 eV is HSE06's by our DFT code.", "As the Fermi level rises through the gap, the defect's charge goes from 0 to −1. (0/−1) is shallow: no deeper state of its hole was found, and a hydrogen-like model with a calculated band mass of 0.6 free-electron masses binds it by roughly 0.058 eV. No positive state was found to be stable in the gap.", "Counting from the valence-band top, the study from r²SCAN's energies, in the same gap, has (0/−1) shallow, about 0.058 eV from the valence-band top by a hydrogen-like model.", "At a charge of −1, it has 4 P at 2.48 Å, where Ga had 4 P at 2.38 Å."]}, "run_times": {"this_property": ["Our DFT code, r²SCAN single point (8 atoms, 54 k-points): 6 s on 4 vCPUs (AMD EPYC).", "Our DFT code, HSE06 single point with band energies (8 atoms, 54 k-points, bands at 1 k-point): 13 s on 16 vCPUs (AMD EPYC).", "Our DFT code, r²SCAN single point with band energies (8 atoms, 108 k-points, bands at 4 k-points): 6 s on 4 vCPUs (AMD EPYC).", "Our DFT code, r²SCAN DFPT Γ-point phonons, permittivity and Born charges with their ground state (8 atoms, 5×5×5 k-mesh, 7×7×7 k-mesh for the density and further k-points of its own for the field's response): 20 s on 16 vCPUs (AMD EPYC).", "pydefect, finite-size charge corrections, 8 runs: 2 to 3 s each on 4 vCPUs (Intel Xeon), summing to 17 s.", "Its runs, timed or not, include those on the perfect crystal, and the semilocal search for the defect's structures."]}}